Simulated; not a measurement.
{"formula": "Ni3Sn4", "space_group": "C2/m", "property": "relaxed structure and ground state", "method": {"name": "PBEsol", "program": "dft", "in_general": "The crystal is relaxed with density functional theory in a plane-wave PAW code, using PBEsol, a GGA functional, with spin. DFT starts from a learned potential's guess (PET-MAD or PET-OMat) where that lies near the starting structure, and from the starting structure too where the guess goes far. A few collinear magnetic orders are tried wherever a moment survives, and the relaxation keeps the starting symmetry unless such an order lowers it. All this is at 0 K, for perfectly ordered crystals, without zero-point energy, spin–orbit coupling, a Hubbard U or long-range dispersion forces."}, "structure": {"cell": {"a": 12.113, "b": 4.034, "c": 5.187, "beta": 105.27}, "sites": [["Ni", "2a", 0, 0, 0], ["Ni", "4i", 0.2158, 0, 0.3362], ["Sn", "4i", 0.1713, 0, 0.8113], ["Sn", "4i", 0.4276, 0, 0.6875]], "relaxed_in": "PBEsol", "starting_structure": "a measured one from the Crystallography Open Database", "before_relaxation": {"space_group": "C2/m", "cell": {"a": 12.214, "b": 4.06, "c": 5.219, "beta": 105}, "sites": [["Ni", "2a", 0, 0, 0], ["Ni", "4i", 0.2147, 0, 0.3369], ["Sn", "4i", 0.1718, 0, 0.8123], ["Sn", "4i", 0.4286, 0, 0.6864]]}}, "values": {"volume_Å3_per_atom": 17.46, "density_g_per_cm3": 8.84, "formation_energy_eV_per_atom": -0.275, "band_gap_eV": 0.0, "magnetic_order": "none"}, "measured": ["Measured at an unlisted temperature: a = 12.214 Å, b = 4.060 Å, c = 5.219 Å and β = 105.00° (Jeitschko and Jaberg, Acta Crystallographica B 38, 598, 1982; COD 2106093). The relaxed volume is 2.2% smaller. In the measured cell, the relaxed fractional coordinates put every atom within 0.02 Å of its measured place."], "notes_on_the_results": {"notes": ["Relaxed Ni₃Sn₄: space group C2/m, 7 atoms in the primitive cell, 17.46 Å³ per atom, 8.84 g/cm³", "Neighbours: Ni1 has 6 Sn (2 at 2.52 and 4 at 2.59 Å) and 2 Ni at 2.73 Å. Ni2 has 3 Ni (2 at 2.63 and 1 at 2.73 Å) and 7 Sn at 2.63 to 2.73 Å. Sn1 has 5 Ni (1 at 2.52, 1 at 2.63 and 3 at 2.66 Å) and 5 Sn (2 at 3.09, 2 at 3.25 and 1 at 3.33 Å). Sn2 has 5 Ni (2 at 2.59, 2 at 2.64 and 1 at 2.73 Å) and 5 Sn (1 at 2.94, 3 at 3.25 and 1 at 3.33 Å).", "Formation energy: −0.275 eV per atom, from ferromagnetic fcc Ni (space group Fm-3m) and white Sn (space group I4_1/amd; PBEsol puts this form 26 meV per atom lower than grey Sn).", "Magnetism: no moments. No lower state came from starting with parallel spins.", "Band gap (PBEsol): none, so it is a metal. The density of states at the Fermi level, averaged over about 0.1 eV, is 0.40 per eV per atom."]}, "run_times": {"this_calculation": ["PBEsol single point, 5 runs (7 atoms): from 7 s (280 k-points, light settings) to 20 s (768 k-points) on 4 vCPUs (Intel Xeon), summing to 58 s.", "PBEsol relaxation (7 atoms, 315 k-points, 6 steps): 8 s on 16 vCPUs (Intel Xeon).", "PBEsol single point with band energies (7 atoms, 392 k-points, bands at 540 k-points): 10 s on 16 vCPUs (AMD EPYC).", "Together these used 8.7 vCPU-minutes."]}}